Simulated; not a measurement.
{"formula": "Bi2Mo2O9", "space_group": "P2_1/c", "property": "the electronic and static permittivities, Born charges and optical vibrations at Γ", "method": {"name": "the dielectric response, starting from the crystal as relaxed in PBEsol", "program": "our DFT code", "run_in": "PBEsol", "as_run": ["Our DFT code calculated the response to a field and the vibrations at Γ by perturbation theory in PBEsol, for the relaxed crystal."], "by_quantity": ["birefringence: PBEsol, of the electrons alone, at long wavelengths; in size", "refractive index: PBEsol, of the electrons alone, at long wavelengths"], "in_general": "Perturbation theory gives the electronic permittivity and, except in most magnets, the Born charges. Where it can't take the ground state's functional, another stands in. Harmonic vibrations give the ions' part. Against measurements, r²SCAN's electronic permittivity was typically 5% off (HSE06's 2%), at worst 31% high or 66% low, and the top frequency 3%. Across 120 crystals, r²SCAN's static permittivity was typically 4% off below 20, and 21% above. Our DFT code gives the electrons' response and force constants. A repeat uses VASP. Our own scripts take slopes where runs give only forces or Berry phases, impose symmetry and sum rules, find the modes, and apply Gonze and Lee's formulas."}, "notes": ["Our DFT code calculated the response to a field and the vibrations at Γ by perturbation theory in PBEsol, for the relaxed crystal."], "caution": "Some of these results are doubtful; see the notes after them.", "structure": {"cell": {"a": 11.811, "b": 10.797, "c": 16.734, "beta": 134.54}, "sites": [["Bi", "4e", 0.0014, 0.1226, 0.2431], ["Bi", "4e", 0.3384, 0.623, 0.2526], ["Bi", "4e", 0.3467, 0.6236, 0.6029], ["Bi", "4e", 0.3535, 0.1213, 0.5984], ["Mo", "4e", 0.0055, 0.6241, 0.9224], ["Mo", "4e", 0.0062, 0.6306, 0.5895], ["Mo", "4e", 0.3271, 0.6241, 0.9165], ["Mo", "4e", 0.3359, 0.1311, 0.9195], ["O", "4e", 0.0824, 0.2397, 0.6802], ["O", "4e", 0.0854, 0.5059, 0.9004], ["O", "4e", 0.0973, 0.0098, 0.9091], ["O", "4e", 0.099, 0.7464, 0.6969], ["O", "4e", 0.1366, 0.21, 0.0366], ["O", "4e", 0.1484, 0.0512, 0.5975], ["O", "4e", 0.1552, 0.5656, 0.6013], ["O", "4e", 0.1705, 0.6888, 0.0586], ["O", "4e", 0.2038, 0.5164, 0.8053], ["O", "4e", 0.215, 0.2528, 0.8989], ["O", "4e", 0.2188, 0.7458, 0.9105], ["O", "4e", 0.2224, 0.0103, 0.8194], ["O", "4e", 0.4293, 0.5438, 0.0425], ["O", "4e", 0.4435, 0.0639, 0.055], ["O", "4e", 0.455, 0.6947, 0.907], ["O", "4e", 0.4572, 0.1869, 0.9027], ["O", "4e", 0.4704, 0.7378, 0.7533], ["O", "4e", 0.4729, 0.0075, 0.7477]], "relaxed_in": "PBEsol", "starting_structure": "a measured one from the Crystallography Open Database"}, "values": {"electronic_permittivity": 5.52, "static_permittivity": null, "refractive_index": 2.349, "birefringence": 0.057, "lowest_optical_vibration_at_Γ_in_cm⁻¹": 38, "highest_vibration_at_Γ_without_the_longitudinal_shift_in_cm⁻¹": 903, "highest_vibration_at_Γ_with_the_longitudinal_shift_in_cm⁻¹": 907}, "notes_on_the_results": {"notes": ["Electronic permittivity ε∞, with the ions held: 5.63 along b, and from 5.36 to 5.56 in the plane of a and c, with a mean of 5.52. Well below the gap and above the vibrations, the mean gives a refractive index of 2.349, and the birefringence is 0.057.", "Born charges in e, as means over directions, with their range over an element's sites: Bi +5.02 to +6.04, Mo +4.93 to +5.28, O −2.63 to −1.76.", "The static permittivity is too unsure to count as a result. It rests on a soft polar vibration, at about 90 cm⁻¹, which may need a finer k-mesh than this calculation has. As calculated, the static permittivity would be 33.3 along b, and from 26.5 to 35.4 in the plane of a and c, with a mean of 31.7. The lowest vibration that adds 0.1 or more is at 39 cm⁻¹ (kinetic energy 68% Bi, 16% O and 16% Mo). The polar vibrations' mean frequency, weighted by what each adds and taken over inverse squares, is only roughly 79 cm⁻¹.", "Optical vibrations at Γ, without the longitudinal shift, run from 38 to 903 cm⁻¹, and number 309. The lowest one's kinetic energy is 87% Bi, and the highest one's 86% O and 14% Mo. With the field that a long polar wave brings, the highest frequency in any direction is 907 cm⁻¹."], "on_the_method": {"caveats": ["The static permittivity is too unsure to count as a result. It rests on a soft polar vibration, at about 90 cm⁻¹, which may need a finer k-mesh than this calculation has."]}}, "run_times": {"this_calculation": ["Our DFT code, PBEsol DFPT Γ-point phonons, permittivity and Born charges with their ground state (104 atoms, 12 k-points, further k-points of its own for the field's response): 39 min on 16 vCPUs (AMD EPYC)."]}}